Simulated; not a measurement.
{"formula": "WS2", "space_group": "P6_3/mmc", "property": "a dopant's or impurity's charge states, levels and formation energy", "of": {"defect": "interstitial Li"}, "series": ["Guests between the atoms in WS2 (P6_3/mmc)", "Li between the atoms in different crystals"], "results": {"r²SCAN+rVV10": {"method": {"name": "r²SCAN+rVV10 supercell at one k-point, searched from several starting structures in PBEsol, corrected for its size, and set against HSE06's band edges, with the energies of the states that are stable or nearly so from a larger supercell of 114 atoms at four k-points", "program": "VASP 6.6.1 for the supercells and the alignment of the band edges, and our DFT code for the host's permittivities, gap in HSE06 and competing phases, with our own scripts for the search, the relaxations and the size correction", "known_error": "As it's run here, against 10 measured levels of interstitials (all in Si or Ge), this method was 0.08 eV off on average, or 7% of the gap (18% at worst), where guessing mid-gap is 27% off. Any that it didn't find in the gap (2) count as at its edge. That passed our mark. The tests of the method as it's run here weren't blind: the calculation, and our rules for which values count, were refined after results on those cases had been seen, though nothing was fitted to them. Formation energies were checked only for 8 interstitial 3d metals in Si, and were 0.43 eV (16%) from measured ones on average, and mostly too low.", "formation_energies": "They are VASP's, all raised by 0.01 eV, which is our DFT code's difference from it on single points at a charge of +1, each with its own elements. That is because VASP's PAW files here are lighter."}, "values": {"host_band_gap_in_HSE06_eV": 1.58, "stable_charges": [1, 0], "transition_levels": [{"charges": "+1/0", "rests_on": "a hydrogen-like model with r²SCAN's band mass", "above_valence_band_eV": 1.5, "below_conduction_band_eV": 0.08, "kind": "shallow donor"}], "formation_energy_with_fermi_level_at_valence_band_top_eV": {"+1": -0.07, "0": 1.43}, "formation_energy_with_fermi_level_in_mid_gap_eV": 0.72, "growth_for_these_energies": {"favours_the_defect": "most", "chemical_potentials_from_elements_at_0_K_eV": {"Li": -1.58}, "in_equilibrium_with": ["elemental W", "solid Li₂S from the Materials Project"]}}, "bader_charges": {"method": "Bader's partition of r²SCAN+rVV10's density in our DFT code, on VASP's structures and spins, in units of e. They are usually much smaller than formal charges.", "by_the_cell's_charge": {"+1": {"guest": 0.89, "nearest_neighbours": [{"element": "S", "count": 6, "mean_charge": -0.83, "in_the_perfect_crystal": -0.73}]}}}, "second_code": {"method": "Our DFT code repeated the stable states in r²SCAN+rVV10 as single points on VASP's structures and spins, with its own PAW files and its own energies of the elements. It then searched each for a lower electronic state, with the spin free and the atoms held. The structures, the band edges, any change in a larger supercell and any hydrogen-like estimate are taken from the first calculation, so those aren't checked.", "formation_energy_from_the_elements_in_mid_gap": {"VASP_eV": -0.87, "dft_eV": -0.86, "difference_as_percent": 0.8}, "search_by_charge": {"+1": "It found no state more than 0.05 eV lower."}}}, "HSE06": {"method": {"name": "HSE06 supercell at one k-point, with the atoms relaxed from where r²SCAN+rVV10 left them after a search in PBEsol, and corrected for its size, with r²SCAN+rVV10's changes of energy in a larger supercell of 114 atoms at four k-points", "program": "Our DFT code, after the semilocal runs in VASP 6.6.1, with our own scripts for the search, the relaxations and the size correction", "known_error": "As it's run here, against 9 measured levels of interstitials (all in Si or Ge), this method was 0.13 eV off on average, or 12% of the gap (28% at worst), where guessing mid-gap is 26% off. Any that it didn't find in the gap (2) count as at its edge. That missed our pass mark, since it lacked over a fifth of the levels. It gave no value for 1 more. The tests of the method as it's run here weren't blind: the calculation, and our rules for which values count, were refined after results on those cases had been seen, though nothing was fitted to them."}, "values": {"host_band_gap_eV": 1.59, "stable_charges": [1, 0], "transition_levels": [{"charges": "+1/0", "rests_on": "a hydrogen-like model with r²SCAN's band mass", "above_valence_band_eV": 1.51, "below_conduction_band_eV": 0.08, "kind": "shallow donor"}]}}, "DD-RSH-CAM": {"method": {"name": "DD-RSH-CAM supercell at one k-point, with the atoms relaxed from where r²SCAN+rVV10 left them after a search in PBEsol, and corrected for its size, with r²SCAN+rVV10's changes of energy in a larger supercell of 114 atoms at four k-points", "program": "Our DFT code, after the semilocal runs in VASP 6.6.1, with our own scripts for the search, the relaxations and the size correction", "known_error": "As it's run here, against 9 measured levels of interstitials (all in Si or Ge), this method was 0.23 eV off on average, or 20% of the gap (54% at worst), and mostly too high, where guessing mid-gap is 26% off. Any that it didn't find in the gap (2) count as at its edge. That missed our pass mark, since it lacked over a fifth of the levels. It gave no value for 1 more. The tests of the method as it's run here weren't blind: the calculation, and our rules for which values count, were refined after results on those cases had been seen, though nothing was fitted to them."}, "values": {"host_band_gap_eV": 1.62, "stable_charges": [1, 0], "transition_levels": [{"charges": "+1/0", "rests_on": "a hydrogen-like model with r²SCAN's band mass", "above_valence_band_eV": 1.54, "below_conduction_band_eV": 0.08, "kind": "shallow donor"}]}}}, "agreement": "The functionals r²SCAN+rVV10, HSE06 and DD-RSH-CAM agree that this defect can turn positive (a donor level), and that it is stable at a charge of +1 and 0. A level counts here however deep it is, and needn't dope the crystal. The one level that can be compared is (+1/0): r²SCAN+rVV10, HSE06 and DD-RSH-CAM make it shallow by the same hydrogen-like model, and differ by under 1% of the gap. These results aren't independent: the hybrids start from r²SCAN+rVV10's structures and spins, or from each other's, and try no other charge, and r²SCAN+rVV10 takes HSE06's band edges.", "formation_energy_from_the_elements_in_mid_gap": {"about": "The guest comes from its element at 0 K, and any atom that it replaces returns to its own, so no compound limits their chemical potentials. The Fermi level is in the middle of HSE06's gap, and each method has its own lowest charge there. The elements have r²SCAN's structures and magnetic orders in each method, but for weak moments and moves worth under 0.05 eV, and any change that r²SCAN found in a larger supercell is added in each. Unless it's noted otherwise, the r²SCAN and rev-vdW-DF2 values are VASP's, shifted by our DFT code's difference from it on single points in r²SCAN. The HSE06 value comes from the same code and supercells as its levels, with no dispersion forces. The rev-vdW-DF2 value comes from single points in VASP on r²SCAN's structures and spins, at each charge within 0.5 eV of the lowest in r²SCAN. HSE06's and rev-vdW-DF2's formation energies haven't been checked against measurements.", "r²SCAN+rVV10": {"program": "VASP, shifted towards our DFT code", "charge": 1, "energy_eV": -0.86}, "HSE06": {"program": "our DFT code", "charge": 1, "energy_eV": -0.68, "by_charge_with_fermi_level_at_valence_band_top_eV": {"+1": -1.47}}, "rev-vdW-DF2": {"program": "VASP, shifted towards our DFT code", "charge": 1, "energy_eV": -0.75}, "agreement": {"on_the_sign": "they agree", "spread_eV": 0.18, "spread_as_percent_of_the_mean_size": 24}}, "explaining_quantities": {"about": "These are for the first supercell, and the charges that came out stable, except those whose energy is only an estimate. Each functional relaxes from the last one's structure, and stops once it's predicted to gain under 8 meV more (16 in r²SCAN, after its first step), so distances may be a few hundredths of an Å off its own minimum, or still the last one's. One k-point can split bonds that should be equal, by as much as 6% for a soft centre in a narrow gap, and so a splitting of that size doesn't show a real distortion. A guest's move off its site may be false too. Orbitals are Kohn–Sham ones at the supercell's one k-point, which misses the band edges, and count from that functional's own valence-band top with no correction for the cell's charge, so they aren't transition levels. The nearest atoms needn't all be bonded.", "host_band_edges_on_r²SCAN+rVV10's_structure_with_the_mean_potentials_aligned": {"r²SCAN+rVV10": {"valence_band_top_eV": 0.0, "conduction_band_bottom_eV": 1.15}, "HSE06": {"valence_band_top_eV": -0.25, "conduction_band_bottom_eV": 1.33}}, "host_static_permittivity_in_r²SCAN_principal_values": [5.4, 13.3, 13.3], "r²SCAN+rVV10": {"moments_and_shares": "within VASP's atomic spheres", "by_charge": {"+1": {"no_atom_moved_in_this_functional": true, "nearest_atoms_Å": {"S": [2.43, 2.44, 2.46, 2.46, 2.48, 2.48]}, "largest_move_of_a_host_atom_Å": 0.06, "the_cell's_moment_μB": 0, "highest_filled_orbital": {"eV": -0.36, "percent_on_the_guest": 0}, "lowest_empty_orbital": {"eV": 1.51, "percent_on_the_guest": 1}}}}, "HSE06": {"moments_and_shares": "Hirshfeld's and Voronoi's, in our DFT code", "by_charge": {"+1": {"no_atom_moved_in_this_functional": true, "nearest_atoms_Å": {"S": [2.44, 2.44, 2.47, 2.47, 2.49, 2.49]}, "largest_move_of_a_host_atom_Å": 0.06, "the_cell's_moment_μB": 0, "highest_filled_orbital": {"eV": -0.41, "percent_on_the_guest": 0}, "lowest_empty_orbital": {"eV": 1.96, "percent_on_the_guest": 2}}}}, "DD-RSH-CAM": {"moments_and_shares": "Hirshfeld's and Voronoi's, in our DFT code", "by_charge": {"+1": {"nearest_atoms_Å": {"S": [2.43, 2.44, 2.46, 2.47, 2.48, 2.48]}, "largest_move_of_a_host_atom_Å": 0.06, "the_cell's_moment_μB": 0, "highest_filled_orbital": {"eV": -0.39, "percent_on_the_guest": 0}, "lowest_empty_orbital": {"eV": 1.99, "percent_on_the_guest": 2}}}}}, "structure": {"host": {"relaxed_in": "r²SCAN+rVV10", "relaxed_by": "our DFT code", "cell": {"a": 3.17, "c": 12.494}, "sites": [["W", "2c", "1/3", "2/3", 0.25], ["S", "4f", "1/3", "2/3", 0.6249]], "starting_structure": "a measured one from the Crystallography Open Database"}, "defect_in_r²SCAN+rVV10": {"supercell_vectors_Å": [[9.511, 0.0, 0.0], [4.756, 8.237, 0.0], [0.0, 0.0, 12.494]], "the_16_nearest_atoms_from_the_guest_by_charge_Å": {"+1": [["S", 0.02, -1.83, 1.6], ["S", -1.57, 0.95, 1.6], ["S", -1.58, -0.91, -1.65], ["S", 1.62, 0.95, 1.6], ["S", 1.62, -0.91, -1.65], ["S", 0.02, 1.86, -1.65], ["W", -1.57, -0.9, 3.15], ["W", 1.61, -0.9, 3.15], ["W", 0.02, 1.86, 3.15], ["W", 0.02, -1.82, -3.2], ["W", -1.57, 0.94, -3.2], ["W", 1.61, 0.94, -3.2], ["S", -3.15, -1.81, 1.59], ["S", 3.19, -1.81, 1.58], ["S", -3.15, 1.84, -1.63], ["S", 0.02, -3.65, -1.63]]}}}, "notes": {"on all the methods": ["Charges from +1 to −1 were calculated, in a supercell of 54 atoms whose images lie 9.5 Å apart. There, at one mean-value k-point, away from Γ, VASP relaxed 20 defect structures with PBEsol, and then, with r²SCAN+rVV10, the best at each charge that the defect held. A relaxation stops, often at its first step in the second functional, once it is predicted to gain under 4 meV more in the first or 8 meV in the second (16 after its first step), and that gain is counted. One that runs out of steps may have up to 50 meV left. The size correction (after Kumagai and Oba) uses a static permittivity of 5.4 to 13.3 by axis. That correction takes the crystal as uniform, and served for the search's comparisons of sites, structures and spins in PBEsol and r²SCAN+rVV10, and for relaxation energies. For the formation energies and levels it was then replaced, in each functional and supercell, by a like correction for a Gaussian charge in a stack of dielectric slabs, one for each layer, with 0.8 Å of vacuum between them and the same overall permittivities. That includes a dipole across the nearest gap between layers, whose size was matched to the far atoms' potentials. None of the tests against measurements used the slabs. Of the structures in PBEsol, 12 began from random places, at a charge of +1. Where PBEsol left other forms near the best there, the lowest few were relaxed in r²SCAN+rVV10 too. That stage found no clearly lower state that is counted. Since the first supercell's size can decide between close structures, one more of them, at a charge of +1, was relaxed in r²SCAN+rVV10 in a larger one too. No clearly lower state came of that.", "Each layer's mean position in its plane was held, since in a supercell one defect can make whole layers slide, as it couldn't in a large crystal.", "Only its likeliest places and some random ones were calculated, so a lower one may have been missed.", "A guest that takes a host atom's site, and leaves that atom between the others, can count as this defect too, but the search often misses such forms. The values aren't compared with those of the two as separate defects, which may cost less.", "Only the nearest neighbours are listed, so longer bonds may be left out.", "Every value leaves out spin–orbit coupling, which in r²SCAN+rVV10 narrows the host's gap by 0.05 eV (4%).", "The host was relaxed with its symmetry kept. On a coarser k-mesh that both codes took, VASP's gap with the supercell's PAW files differs from our DFT code's in HSE06 by +0.033 eV (+2.1%), and in DD-RSH-CAM by +0.042 eV (+2.6%). The conduction-band bottom is set by our DFT code's gap, so depths below it from VASP's cells would change by as much against VASP's own.", "DD-RSH-CAM's share of exact exchange comes from the electronic permittivity in r²SCAN, and wasn't made self-consistent. Fitted to the screening in the random-phase approximation on r²SCAN's bands, its inverse range is 1.40 Å⁻¹.", "The search can still miss a lower structure. In 91 settled defects of a random sample, twelve further random starting structures at each charge that they held lowered the least energy at some Fermi level by over 0.1 eV in 11, in r²SCAN's first supercell. The median of those falls was 0.4 eV (17% of the gap), and the largest 1.9 eV. Counting unstable charges too, 27 of 424 states fell by over 0.1 eV. This record's values include no such further random structures.", "To scale any error here, 0.1 eV is 6.3% of this crystal's gap in HSE06. The tests and other runs of ours that the methods' notes cite mostly used earlier builds of the programs."], "on r²SCAN+rVV10": ["Aligned by the mean electrostatic potential, HSE06's valence-band top lies 0.25 eV below r²SCAN+rVV10's, and its conduction-band bottom 0.19 eV above r²SCAN+rVV10's, whose gap is 1.15 eV with the supercell's settings. Unless it is said below, a deep level stays put while those edges move, so its depth changes by that edge's shift.", "With r²SCAN+rVV10, VASP also relaxed the states that are stable or nearly so in a larger supercell, of 114 atoms whose images lie 13.8 Å apart, and corrected them likewise. That changed their energies by 0.00 eV at +1. In that cell they and the perfect crystal were last relaxed with four k-points in place of one, which by itself changed their energies by up to 0.01 eV. The results include those changes, while the structures are the first cell's. Any other charge takes the change of the nearest one that was repeated. Counting from the valence-band top, the first cell alone gave (+1/0) shallow, about 0.076 eV from the conduction-band bottom by a hydrogen-like model.", "The level (+1/0) is shallow: no deeper state of its electron was found by a search that began in PBEsol, and a hydrogen-like model with a calculated band mass of 0.54 free-electron masses binds it by roughly 0.076 eV.", "At a charge of +1, it has 6 S at 2.43 to 2.48 Å.", "From its element at 0 K, whatever else that would form, it costs 1.58 eV less.", "These further numbers aren't settled. A state at a charge of 0 isn't counted, since some of the charge is in a band. If it is counted, then by r²SCAN+rVV10's own states, at +1 and 0, (+1/0) lies 0.18 eV inside the conduction band. A carrier in a wide orbital is counted from its band edge there, and moves with it from r²SCAN to HSE06. The energy of so spread an electron depends on the cell. At its one k-point, the perfect crystal's lowest empty level lies 0.39 eV above the conduction-band bottom.", "With the Fermi level less than 0.07 eV above the valence-band top its energy is below zero, so it would form until it had pushed the Fermi level back.", "The chemical potentials rest on energies at 0 K in r²SCAN+rVV10, by our DFT code, of the elements, the host and any competing phases, each relaxed within its symmetry and searched for lower magnetic states in small cells. Those phases were picked from lists of known and predicted crystals by earlier calculations and learned potentials' estimates, so one may have been missed. Unmeasured cells that seem to be only the host with a little of the guest weren't counted."], "on HSE06": ["Our DFT code then relaxed the perfect cell and two of the defect's structures in HSE06, on the same lattice but without dispersion forces. The perfect cell's atoms moved by up to 0.01 Å, which gained 0.04 eV, and the defect's structures were given the same moves beforehand. The valence-band top and the gap of 1.59 eV are HSE06's by our DFT code for the crystal's own cell, whose atoms were relaxed likewise, but on a k-mesh and with its symmetry kept. That widened the gap by 0.01 eV.", "At each structure's end our DFT code searched for a lower electronic state, with the net spin free. The atoms were held in that search, so it can miss a state that is lower only once they have moved. For the states that count it found none more than 0.03 eV lower.", "With r²SCAN+rVV10, VASP also relaxed the states that are stable or nearly so in a larger supercell, of 114 atoms whose images lie 13.8 Å apart, and corrected them likewise. That changed their energies by 0.00 eV at +1. In that cell they and the perfect crystal were last relaxed with four k-points in place of one, which by itself changed their energies by up to 0.01 eV. HSE06 wasn't run in that cell, and its energies at those charges are given the same changes. Any other charge takes the change of the nearest one that was repeated.", "As the Fermi level rises through the gap, the defect's charge goes from +1 to 0. (+1/0) is shallow: no deeper state of its electron was found, and a hydrogen-like model with a calculated band mass of 0.54 free-electron masses binds it by roughly 0.076 eV. No negative state was found to be stable in the gap.", "Counting from the valence-band top, the study from r²SCAN+rVV10's energies, in HSE06's gap of 1.58 eV on r²SCAN's structure, has (+1/0) shallow, about 0.076 eV from the conduction-band bottom by a hydrogen-like model.", "At a charge of +1, it has 6 S at 2.44 to 2.49 Å.", "In HSE06 some of the charge is in a band at a charge of 0, so that state is left out.", "The defect's own relaxation in HSE06 gained 0.00 eV at +1.", "These further numbers aren't settled. A state at a charge of 0 isn't counted, since some of the charge is in a band. If it is counted, then by HSE06's own states, at +1 and 0, (+1/0) lies 0.07 eV inside the conduction band. The energy of so spread an electron depends on the cell. At its one k-point, the perfect crystal's lowest empty level lies 0.40 eV above the conduction-band bottom, and the electron gains up to 0.13 eV by exchange with itself.", "A shallow level's depth isn't the hybrid's own, since the model takes the mass and permittivity that the study in r²SCAN used."], "on DD-RSH-CAM": ["Our DFT code then relaxed the perfect cell and two of the defect's structures in DD-RSH-CAM, on the same lattice but without dispersion forces. The perfect cell's atoms moved by up to 0.01 Å, which gained 0.03 eV, and the defect's structures were given the same moves beforehand. The valence-band top and the gap of 1.62 eV are DD-RSH-CAM's by our DFT code for the crystal's own cell, whose atoms were relaxed likewise, but on a k-mesh and with its symmetry kept. That widened the gap by 0.01 eV. DD-RSH-CAM's share of exact exchange falls from 100% at short range to 9% at long range, which is the inverse of the crystal's electronic permittivity, and is half way between at 0.3 Å. Where a band edge is made of d levels whose shell isn't full, DD-RSH-CAM's gap can be far too wide: by 1 to 3 eV in the monoxides from MnO to NiO (Liu et al., 2020, J. Phys.: Condens. Matter 32, 015502). In our tests it is 0.7 eV too wide in TiO₂, whose shell is empty, and in LiCoO₂, whose cobalt has no moment, it is 6.5 eV where HSE06 gives 4.2.", "At each structure's end our DFT code searched for a lower electronic state, with the net spin free. The atoms were held in that search, so it can miss a state that is lower only once they have moved. For the states that count it found none more than 0.03 eV lower.", "With r²SCAN+rVV10, VASP also relaxed the states that are stable or nearly so in a larger supercell, of 114 atoms whose images lie 13.8 Å apart, and corrected them likewise. That changed their energies by 0.00 eV at +1. In that cell they and the perfect crystal were last relaxed with four k-points in place of one, which by itself changed their energies by up to 0.01 eV. DD-RSH-CAM wasn't run in that cell, and its energies at those charges are given the same changes. Any other charge takes the change of the nearest one that was repeated.", "As the Fermi level rises through the gap, the defect's charge goes from +1 to 0. (+1/0) is shallow: no deeper state of its electron was found, and a hydrogen-like model with a calculated band mass of 0.54 free-electron masses binds it by roughly 0.076 eV. No negative state was found to be stable in the gap.", "Counting from the valence-band top, the study from r²SCAN+rVV10's energies, in HSE06's gap of 1.6 eV, has (+1/0) shallow, about 0.076 eV from the conduction-band bottom by a hydrogen-like model.", "At a charge of +1, it has 6 S at 2.43 to 2.48 Å.", "In DD-RSH-CAM some of the charge is in a band at a charge of 0, so that state is left out.", "The defect's own relaxation in DD-RSH-CAM gained 0.01 eV at +1.", "These further numbers aren't settled. A state at a charge of 0 isn't counted, since some of the charge is in a band. If it is counted, then by DD-RSH-CAM's own states, at +1 and 0, (+1/0) lies 0.02 eV inside the conduction band. The energy of so spread an electron depends on the cell. At its one k-point, the perfect crystal's lowest empty level lies 0.42 eV above the conduction-band bottom, and the electron gains up to 0.18 eV by exchange with itself.", "A shallow level's depth isn't the hybrid's own, since the model takes the mass and permittivity that the study in r²SCAN used."]}, "run_times": ["HSE06 single point, with a search for lower states, in our DFT code (54 atoms): 12 s on one H200.", "HSE06 relaxation, with a search for lower states, in our DFT code, 3 runs (54 to 55 atoms): 16 to 22 s each on one H200.", "HSE06 band edges of the host in our DFT code (6 atoms): 5 s on 16 vCPUs (AMD EPYC).", "HSE06 relaxation of the host's own cell in our DFT code (6 atoms): 15 s on 8 vCPUs (AMD EPYC).", "HSE06 band edges of the host in our DFT code (6 atoms): 19 s on 8 vCPUs (AMD EPYC).", "DD-RSH-CAM single point, with a search for lower states, in our DFT code (54 atoms): 22 s on one H200.", "DD-RSH-CAM relaxation, with a search for lower states, in our DFT code, 3 runs (54 to 55 atoms): 12 to 29 s each on one H200.", "DD-RSH-CAM band edges of the host in our DFT code (6 atoms): 8 s on 16 vCPUs (AMD EPYC).", "DD-RSH-CAM relaxation of the host's own cell in our DFT code (6 atoms): 13 s on 8 vCPUs (AMD EPYC).", "DD-RSH-CAM band edges of the host in our DFT code (6 atoms): 12 s on 8 vCPUs (AMD EPYC).", "HSE06 single point of a reference in our DFT code (1 atoms): 20 s on 8 vCPUs (Intel Xeon).", "r²SCAN+rVV10 single point, with a search for lower states, in our DFT code, 2 runs (54 to 55 atoms): 68 to 108 s each on 8 vCPUs (Intel Xeon).", "r²SCAN+rVV10 single point of a reference in our DFT code (1 atoms): 7 s on 8 vCPUs (Intel Xeon)."]}